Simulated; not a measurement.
{"formula": "PSe", "space_group": "C2/m", "property": "phonon spectrum", "method": {"name": "harmonic phonons by finite displacements in r²SCAN+rVV10", "program": "The DFT code for the forces and phonopy 4.13 for the dynamical matrices, with our own scripts for the force constants, their interpolation and the sums", "known_error": "In our tests of r²SCAN on insulators without moments, the highest optical frequency at Γ, without any longitudinal shift, was typically 1.3% from the measured one (91 crystals) and the entropy at 298 K 1.2% (62), with nine in ten within about 6 and 4%, but one soft polar mode was 30% too low. Those tests had phonopy's usual interpolation, and not this one, which hasn't been tested against measurement. It's least sure for the softest sound waves, which it can make too stiff or too soft, and so for the displacements, above all in layers, chains or molecules."}, "notes": ["The force constants are from frozen waves at 6 distinct wavevectors, on a superlattice that is at least 6 Å across. One further wave was calculated apart, and the interpolation doesn't use it.", "The LO–TO splitting is from Born charges and ε∞ found by perturbation theory with r²SCAN.", "The sums over the modes are given whether or not the crystal survives to each temperature, and leave out anharmonicity and thermal expansion.", "An instability between the calculated wavevectors could be missed, as could a weak one to a uniform strain.", "The Debye temperature is that of a Debye spectrum with the same mean frequency, and can lie far from the usual one, which rests on the sound waves.", "Wavevectors q are in the reciprocal axes of the conventional cell."], "caution": "Some of these results are doubtful; see the notes after them.", "structure": {"cell": {"a": 10.978, "b": 3.355, "c": 5.459, "beta": 94.65}, "sites": [["P", "4i", 0.0089, 0, 0.2049], ["Se", "4i", 0.3463, 0, 0.7641]], "relaxed_in": "r²SCAN+rVV10", "starting_structure": "a calculated one from the Alexandria database"}, "values": {"has_imaginary_modes": false, "highest_frequency_cm-1": 471, "optical_frequencies_at_gamma_cm-1": [57, 114, 118, 131, 323, 325, 398, 415, 464], "frequencies_at_zone_boundary_cm-1": {"q = (1, 0, 1/2)": [32, 36, 45, 64, 109, 130, 136, 323, 326, 402, 413, 471], "q = (1, 0, 0)": [33, 42, 48, 51, 111, 111, 128, 323, 326, 397, 416, 457], "q = (0, 0, 1/2)": [39, 39, 44, 52, 112, 123, 138, 322, 326, 404, 412, 456], "q = (1/2, 1/2, 1/2)": [43, 53, 115, 120, 125, 154, 159, 321, 323, 363, 368, 437], "q = (1/2, 1/2, 0)": [44, 71, 94, 111, 123, 156, 165, 322, 328, 363, 366, 435]}, "dispersion_cm-1": {"(ζ, 0, 0)": {"ζ = 0": [0, 0, 0, 57, 115, 118, 131, 323, 325, 398, 417, 464], "ζ = 1/4*": [12, 15, 19, 56, 114, 117, 130, 323, 325, 398, 417, 463], "ζ = 1/2*": [23, 29, 34, 54, 113, 115, 129, 323, 325, 397, 416, 460], "ζ = 3/4*": [31, 38, 44, 52, 112, 112, 128, 323, 325, 397, 416, 458], "ζ = 1": [33, 42, 48, 51, 111, 111, 128, 323, 326, 397, 416, 457]}, "(0, ζ, 0)": {"ζ = 0": [0, 0, 0, 57, 114, 118, 131, 323, 342, 398, 415, 464], "ζ = 1/4*": [39, 56, 64, 102, 108, 127, 154, 341, 351, 372, 375, 447], "ζ = 1/2*": [47, 70, 94, 111, 122, 159, 162, 322, 328, 363, 366, 435], "ζ = 3/4*": [43, 53, 65, 101, 109, 133, 156, 341, 347, 370, 375, 445], "ζ = 1": [33, 42, 48, 51, 111, 111, 128, 323, 326, 397, 416, 457]}, "(0, 0, ζ)": {"ζ = 0": [0, 0, 0, 57, 116, 118, 131, 323, 325, 398, 415, 464], "ζ = 1/8*": [13, 17, 20, 56, 117, 119, 130, 323, 325, 399, 415, 463], "ζ = 1/4*": [24, 31, 35, 53, 115, 125, 129, 323, 326, 401, 414, 460], "ζ = 3/8*": [33, 41, 41, 52, 113, 124, 135, 322, 326, 403, 412, 458], "ζ = 1/2": [39, 39, 44, 52, 112, 123, 138, 322, 326, 404, 412, 456]}}, "density_of_states": {"bin_width_cm-1": 25, "percent_of_modes": [1, 12, 11, 6, 15, 7, 7, 0, 0, 0, 0, 0, 2, 14, 9, 5, 3, 5, 3]}, "mean_frequency_cm-1": 211, "mean_frequency_by_element_cm-1": {"P": 290, "Se": 132}, "debye_temperature_of_the_mean_frequency_K": 405, "widest_gap_cm-1": 154, "branch_groups": [{"branches": 7, "range_cm-1": [0, 167], "kinetic_energy_percent": {"Se": 72, "P": 28}}, {"branches": 2, "range_cm-1": [321, 351], "kinetic_energy_percent": {"P": 77, "Se": 23}}, {"branches": 2, "range_cm-1": [359, 417], "kinetic_energy_percent": {"P": 77, "Se": 23}}, {"branches": 1, "range_cm-1": [435, 471], "kinetic_energy_percent": {"P": 99}}], "zero_point_energy_meV_per_atom": 39.2, "vibrational_free_energy_meV_per_atom": {"50 K": 38, "100 K": 33, "200 K": 13, "298 K": -17, "600 K": -151, "1000 K": -386}, "vibrational_entropy_J_per_K_mol_atoms": {"50 K": 5.8, "100 K": 13.5, "200 K": 25.2, "298 K": 33.6, "600 K": 49.9, "1000 K": 62.4}, "isochoric_heat_capacity_J_per_K_mol_atoms": {"50 K": 8.4, "100 K": 13.8, "200 K": 19.8, "298 K": 22.2, "600 K": 24.2, "1000 K": 24.7}, "isochoric_specific_heat_at_298_K_J_per_g_K": 0.404, "mean_on_site_force_constant_N_per_m": {"P": 187, "Se": 134}, "rms_displacement_along_one_axis_at_298_K_Å": {"P": 0.13, "Se": 0.149}, "rms_displacement_along_one_axis_at_0_K_Å": {"P": 0.056, "Se": 0.052}, "rms_displacement_by_axis_at_298_K_Å": {"P": {"a": 0.146, "b": 0.104, "c": 0.138}, "Se": {"a": 0.151, "b": 0.097, "c": 0.188}}}, "ground_state": {"method": "r²SCAN+rVV10", "program": "dft", "energy_above_hull_meV_per_atom": 54, "magnetic_order": "none"}, "notes_on_the_results": {"notes": ["For the interpolation, each force constant, apart from the dipoles' part, which is summed by Ewald's method, is shared among its pair's periodic images, with weights that fall as the seventh power of their distance, and the shares are then adjusted to meet Born and Huang's conditions of rotational invariance and zero stress. That leaves the modes at the superlattice's own wavevectors as they were calculated.", "Calculated apart, the lowest mode is 23 cm⁻¹ at q = (1/8, 1/8, 0), where the interpolation gives 20.", "The optical frequencies at Γ are without the shift of the longitudinal modes, which takes none above the highest.", "The zone's boundary is listed only where a wave doubles the cell. The softest mode there has 79% of its kinetic energy on Se and 21% on P. Se moves furthest.", "The displacements are rough, since they rest on long waves that slide layers, chains or molecules past one another.", "The dispersion's lines are in the reciprocal axes of the conventional cell, and run from Γ up to the wave that doubles the primitive cell. A point with * is interpolated, which is least sure for the lowest branches, and can make a real mode imaginary, or an imaginary one real. At ζ = 0 the longitudinal modes have their shift for that direction. On a superlattice under 10 Å across, a low mode with * can be off by half or more, as one was in our test of HfVGe.", "The remaining notes are on the crystal's structure and ground state.", "The crystal lies 54 meV per atom above another structure of this formula, one from the Materials Project in space group P2_1/c.", "At its size, the gap in r²SCAN+rVV10 is typically 20 to 40% too narrow, by our tests, and can be under half the real one."]}, "run_times": {"this_property": ["r²SCAN+rVV10 single point, 10 runs (4 atoms): from 41 s (512 k-points) to 62 s (576 k-points) on 4 vCPUs (Intel Xeon), summing to 7.6 min.", "r²SCAN+rVV10 single point, 31 runs: from 7 s (8 atoms, 256 k-points) to 2.6 min (32 atoms, 72 k-points) on 16 vCPUs, summing to 18 min.", "r²SCAN DFPT permittivity and Born charges with their ground state (4 atoms, 216 k-points, further k-points of its own for the field's response): 20 s on 16 vCPUs (Intel Xeon).", "phonopy, phonon spectrum and thermal properties from given force constants (4 atoms): 2 s on 4 vCPUs (AMD EPYC).", "phonopy, phonon spectrum and thermal properties from given force constants (4 atoms): 9 s on 1 vCPU (Intel Xeon).", "phonopy, phonon density of states from given force constants (4 atoms): 4 s on 1 vCPU (Intel Xeon).", "phonopy, phonon dispersion from given force constants (4 atoms): 1 s on 1 vCPU (Intel Xeon).", "Together these used 5.5 vCPU-hours."]}}